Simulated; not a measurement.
{"formula": "RbAgAl2Cl8", "space_group": "P-3", "property": "Bader charges", "method": {"name": "r²SCAN+rVV10, with Bader's analysis of the density", "program": "our DFT code", "known_error": "In our tests on over 100 crystals, our DFT code's and VASP's mean charges of an element differed by 0.01 e in the median, and by about 0.3 e at most, in perchlorates, where our DFT code's match a calculation with all the electrons."}, "notes": ["A Bader charge is not an oxidation state: in a salt it's usually smaller, and in an alloy it also counts how the atoms share the space.", "Our own script averages the atoms' charges, and gives any maximum of the density on a bond between two like atoms of a non-metal or metalloid to those atoms.", "The remaining notes are on the crystal's structure and ground state.", "r²SCAN+rVV10 puts Cu's and Ag's filled d levels too high, so such a compound's gap is typically 1 to 2 eV too narrow, and can close."], "structure": {"cell": {"a": 6.304, "c": 9.164}, "sites": [["Rb", "1a", 0, 0, 0], ["Ag", "1b", 0, 0, 0.5], ["Al", "2d", "1/3", "2/3", 0.2473], ["Cl", "2d", "1/3", "2/3", 0.0133], ["Cl", "6g", 0.0057, 0.3451, 0.3184]], "relaxed_in": "r²SCAN+rVV10", "starting_structure": "a calculated one from the Alexandria database"}, "values": {"mean_charges_e": {"Rb": 0.89, "Ag": 0.66, "Al": 2.46, "Cl": -0.81}, "mean_basin_volumes_Å3": {"Rb": 29.2, "Ag": 19.2, "Al": 4.5, "Cl": 32.2}}, "ground_state": {"method": "r²SCAN+rVV10", "program": "our DFT code", "energy_above_hull_meV_per_atom": 0, "magnetic_order": "none"}, "run_times": {"this_property": ["Our DFT code, r²SCAN+rVV10 single point with Bader charges (12 atoms, 150 k-points): 9 s on 16 vCPUs (Intel Xeon)."]}}